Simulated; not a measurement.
{"formula": "Cd2As2O7", "space_group": "C2/m", "property": "electronic permittivity and Born charges", "method": {"name": "HSE06 perturbation theory, with the ions held, on the structure from r²SCAN", "program": "dft", "known_error": "In our tests of HSE06 on 19 crystals without moments, the electronic permittivity was typically 2% from the measured one, and at worst 35% too low."}, "notes": ["The indices and the reflectance, at normal incidence, hold well below the gap and above the vibrations, and the polarisability is by Clausius and Mossotti's relation. A single permittivity is a mean over directions, and the single index and the reflectance follow from the mean electronic permittivity. The principal indices are listed lowest first, and the birefringence is their spread.", "Tensors have x along a and y in the plane of a and b, and a Born tensor is that of the atom at its site's listed position, with a row for each direction of the field. An element's sites are numbered in the structure's order.", "The remaining notes are on the crystal's structure and ground state.", "A real form can lie above another if it is made at high pressure or temperature. DFT can also misrank two forms, as r²SCAN puts rutile above anatase, and hcp Co above bcc.", "The gap in r²SCAN is typically 20 to 30% too narrow, by our tests."], "caution": "Some of these results are doubtful; see the notes after them.", "values": {"electronic_permittivity": 3.22, "refractive_index": 1.8, "principal_refractive_indices": [1.779, 1.788, 1.82], "birefringence": 0.041, "reflectance_below_the_gap": 0.081, "electronic_polarisability_Å3_per_formula_unit": 15.4, "electronic_permittivity_tensor": [[3.3, 0, 0.04], [0, 3.2, 0], [0.04, 0, 3.17]], "born_charges_e": [{"site": "Cd", "mean": 2.58, "tensor": [[2.61, 0, 0.09], [0, 2.63, 0], [0.12, 0, 2.5]]}, {"site": "As", "mean": 3.89, "tensor": [[4.44, 0, -0.14], [0, 3.51, 0], [-0.22, 0, 3.72]]}, {"site": "O1", "mean": -2.19, "tensor": [[-4.31, 0, 0.89], [0, -1.0, 0], [0.92, 0, -1.27]]}, {"site": "O2", "mean": -1.82, "tensor": [[-1.68, 0, -0.62], [0, -1.5, 0], [-0.53, 0, -2.26]]}, {"site": "O3", "mean": -1.78, "tensor": [[-1.61, -0.05, 0.12], [0.05, -2.07, 0.68], [0.08, 0.7, -1.66]]}]}, "structure": {"cell": {"a": 7, "b": 9.067, "c": 4.871, "beta": 101.73}, "sites": [["Cd", "4g", 0, 0.3039, 0], ["As", "4i", 0.227, 0, 0.41], ["O", "2c", 0, 0, 0.5], ["O", "4i", 0.3853, 0, 0.7168], ["O", "8j", 0.2355, 0.1544, 0.2236]], "relaxed_in": "r²SCAN", "starting_structure": "a measured one from the Crystallography Open Database"}, "ground_state": {"method": "r²SCAN", "program": "dft", "energy_above_hull_meV_per_atom": 7, "magnetic_order": "none"}, "notes_on_the_results": {"notes": ["The structure's stability wasn't tested in HSE06. In r²SCAN a vibration at Γ is imaginary, at 56i cm⁻¹.", "The remaining notes are on the crystal's structure and ground state.", "The crystal lies 7 meV per atom above another structure of this formula, one built by analogy with a form of Cd₂V₂O₇, in space group P-1."]}, "run_times": {"this_property": ["HSE06 single point (11 atoms, 30 k-points): 8 s on 16 vCPUs (AMD EPYC).", "HSE06 DFPT permittivity and Born charges with their ground state (11 atoms, 30 k-points, further k-points of its own for the field's response): 58 s on 16 vCPUs (AMD EPYC).", "Together these used 18 vCPU-minutes."]}}